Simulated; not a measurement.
{"formula": "LaBr3", "space_group": "P6_3/m", "property": "an insulator's band gap by Slater's half-occupation idea, a semilocal stand-in for GW", "method": {"name": "the DFT-1/2 method, starting from the crystal as relaxed in r²SCAN+rVV10", "program": "VASP 6.6.1; Quantum ESPRESSO 7.5 for the free atoms' tabulated potentials", "run_in": "PBEsol-1/2", "in_general": "Ferreira, Marques and Teles's method (2008) adds to PBEsol the change in an atom's potential on losing half an electron, cut off to give the widest gap. It is self-consistent, without spin–orbit coupling. Against Tran and Blaha's measured gaps (2017), ours average 0.3 eV too wide for 32 semiconductors (at worst 1.0), and too narrow for five wide-gap oxides (0.5), seven wide-gap halides (1.0), and copper(I) oxide and halides (0.9). Quantum ESPRESSO's atomic code gives that change in the potential, and VASP the levels. Our own scripts trim the change, add it to the PAW data, choose the shells and radii, and find the band edges.", "caveats": ["Its base functional and its rule for d shells were kept here partly because the alternatives overshot measured gaps further, and this crystal may have been among those compared."]}, "structure": {"cell": {"a": 7.964, "c": 4.509}, "sites": [["La", "2c", "1/3", "2/3", 0.25], ["Br", "6h", 0.3841, 0.086, 0.25]], "relaxed_in": "r²SCAN+rVV10", "starting_structure": "a measured one from the Crystallography Open Database"}, "values": {"band_gap_in_PBEsol-1/2_in_eV": 4.53, "excess_of_the_least_direct_gap_over_the_band_gap_in_PBEsol-1/2_in_eV": 0.06}, "notes_on_the_results": {"notes": ["Band gap in PBEsol-1/2, by VASP, on the structure that r²SCAN+rVV10 gave: 4.53 eV, indirect, from Γ to A. The least direct gap is 4.59 eV, at Γ.", "In plain PBEsol, the valence top's projection on the atoms' orbitals is 97% Br p. Half an electron was taken from Br 4p.", "The radius was scanned on a coarser k-mesh, where plain PBEsol gives a gap of 3.08 eV. With Br 4p's potential cut off at 1.85, 2.16 and 2.53 Å, the gap is 4.14, 4.46 and 4.45 eV, so 2.34 Å was taken, at the peak of a curve through those.", "With the correction, the projection is 98% Br p at the valence top, and 96% La f at the conduction bottom.", "Band gap in r²SCAN+rVV10 itself, by our DFT code in the ground state: 3.61 eV, direct, at Γ."]}, "run_times": {"this_calculation": ["VASP, PBEsol-1/2 ground state and band-edge search, with the coarser runs that choose the correction (8 atoms, 45 k-points): 86 s on 16 vCPUs (AMD EPYC)."]}}